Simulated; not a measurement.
{"formula": "LiSr2CoN2", "space_group": "P4_2/mnm", "property": "lattice thermal conductivity", "of": {"temperature_K": 600}, "method": {"name": "the phonons' Boltzmann equation with three-phonon, four-phonon and isotope scattering but none by spins, and wave-like tunnelling between branches, on forces from r²SCAN", "program": "The DFT code, phono3py 4.13 and FourPhonon 1.3, with our own scripts for the force constants", "known_error": "In our test of r²SCAN near 300 K on 7 crystals with such strongly damped phonons, it was typically a factor of 1.4 from the measured value, and mostly too low. None of those was a metal or a magnet, or held hydrogen."}, "notes": ["The crystal is taken as perfectly ordered, and any mixing of its elements on one kind of site, as in a solid solution, would usually lower the conductivity, and greatly if their masses differ widely.", "The conductivity is a mean over directions, for the perfect lattice as it is at 0 K, whether or not that survives to this temperature.", "The force constants were fitted to the forces in 76 randomly displaced supercells, with Born charges found by perturbation theory with PBEsol+U, on the crystal as relaxed in that, with a U of 3.32 eV on Co.", "The forces are those of the ferromagnetic state that was calculated, at 0 K. Heat that the spins carry is left out, and so is their scattering of phonons. That scattering would lower the lattice's part, above all where the spins are disordered. In our test at 300 K, MnF₂, MnO and MnTe, and NiO and Fe₂O₃ with a U, came out at 0.7 to 1.4 times their measured conductivities, but Cr₂O₃ at 3.4 times.", "The strongest bonds set the cubic forces' share, which says little of a loosely held atom.", "The carriers' medians are weighted by the heat that each mode carries, and that of the free path needn't be the product of the other two. These medians follow whichever modes still carry the heat, so more scattering can raise them.", "Branches are counted from the lowest at each wavevector.", "The phonons' mesh has 847 wavevectors, and a listed mode's share of the heat is that of all its equivalent wavevectors together. The modes nearest Γ also stand for the longer waves that the mesh misses, so their shares, and those of the lowest frequencies, depend on the mesh.", "Tunnelling between branches is in the conductivity, and is left out of the shares of the heat and of the medians.", "The heat capacity and the diffusivity too are the vibrations' alone.", "Wavevectors q are in the reciprocal axes of the conventional cell.", "The remaining notes are on the crystal's structure and ground state.", "r²SCAN can choose the wrong magnetic order, or give one to a crystal that really has none."], "caution": "Some of these results are doubtful; see the notes after them.", "structure": {"cell": {"a": 5.381, "c": 7.329}, "sites": [["Li", "2a", 0, 0, 0], ["Sr", "4d", 0, 0.5, 0.25], ["Co", "2b", 0, 0, 0.5], ["N", "4f", 0.2644, 0.2644, 0]], "relaxed_in": "r²SCAN", "starting_structure": "a calculated one from the Materials Project"}, "values": {"conductivity_W_per_m_K": 4.2, "conductivity_by_axis_W_per_m_K": {"a": 4.8, "b": 4.8, "c": 3.1}, "isotopically_pure_conductivity_W_per_m_K": 4.2, "conductivity_in_100_nm_grains_W_per_m_K": 3.3, "conductivity_by_axis_within_one_100_nm_grain_W_per_m_K": {"a": 3.8, "b": 3.8, "c": 2.4}, "frequency_below_which_heat_is_carried_in_100_nm_grains_cm-1": {"50%": 79, "90%": 147}, "percent_of_heat_by_the_lowest_three_branches_in_100_nm_grains": 64, "lattice_thermal_diffusivity_mm2_per_s": 1.9, "isochoric_heat_capacity_MJ_per_m3_K": 2.23, "heat_carriers": {"median_free_path_nm": 17, "median_speed_km_per_s": 2.4, "median_lifetime_ps": 7.4, "percent_of_heat_capacity_that_carries_half_the_heat": 2.4}, "frequency_below_which_heat_is_carried_cm-1": {"50%": 70, "90%": 139}, "percent_of_heat_by_frequency_cm-1": {"0 to 20": 5, "20 to 40": 16, "40 to 60": 19, "60 to 80": 20, "80 to 100": 14, "100 to 120": 9, "120 to 140": 8, "140 to 160": 5, "160 to 180": 1, "over 180": 4}, "percent_of_heat_by_branch": {"1": 25, "2": 21, "3": 24, "4": 3, "5": 4, "6": 2, "7 to 36": 21}, "modes_that_carry_the_most_heat": [{"branch": 3, "at": "q = (1/11, 0, 0)", "equivalent_wavevectors": 4, "frequency_cm-1": 28, "speed_km_per_s": 4.9, "lifetime_ps": 42, "percent_of_heat": 4.1}, {"branch": 3, "at": "q = (1/11, 0, 1/7)", "equivalent_wavevectors": 8, "frequency_cm-1": 43, "speed_km_per_s": 4.9, "lifetime_ps": 13, "percent_of_heat": 2.4}, {"branch": 1, "at": "q = (1/11, 0, 1/7)", "equivalent_wavevectors": 8, "frequency_cm-1": 25, "speed_km_per_s": 2.9, "lifetime_ps": 30, "percent_of_heat": 1.8}, {"branch": 3, "at": "q = (2/11, 1/11, 1/7)", "equivalent_wavevectors": 16, "frequency_cm-1": 70, "speed_km_per_s": 4.2, "lifetime_ps": 8.9, "percent_of_heat": 1.7}, {"branch": 3, "at": "q = (1/11, 1/11, 0)", "equivalent_wavevectors": 4, "frequency_cm-1": 44, "speed_km_per_s": 5.2, "lifetime_ps": 18, "percent_of_heat": 1.7}, {"branch": 3, "at": "q = (1/11, 1/11, 1/7)", "equivalent_wavevectors": 8, "frequency_cm-1": 52, "speed_km_per_s": 4.7, "lifetime_ps": 11, "percent_of_heat": 1.6}, {"branch": 3, "at": "q = (0, 0, 1/7)", "equivalent_wavevectors": 2, "frequency_cm-1": 35, "speed_km_per_s": 5.3, "lifetime_ps": 18, "percent_of_heat": 1.2}, {"branch": 1, "at": "q = (1/11, 0, 0)", "equivalent_wavevectors": 4, "frequency_cm-1": 16, "speed_km_per_s": 2.7, "lifetime_ps": 41, "percent_of_heat": 1.2}], "heat_capacity_weighted_anharmonic_linewidth_percent_of_frequency": 4.3, "cubic_forces_at_classical_thermal_displacements_percent_of_harmonic": 30, "four_phonon_percent_of_heat_carrying_phonons_scattering": 12, "tunnelling_percent_of_conductivity": 6}, "ground_state": {"method": "r²SCAN", "program": "dft", "energy_above_hull_meV_per_atom": 0, "magnetic_order": "ferromagnetic"}, "notes_on_the_results": {"notes": ["The conductivity would be 14% higher without four-phonon scattering, and 1% lower in the relaxation-time approximation.", "Our own correction for the longest sound waves, which phono3py's mesh samples poorly, gives 8% of the conductivity.", "The grains' walls are taken to scatter every phonon. The conductivity in grains includes 0.27 W/(m K) of tunnelling, which was calculated again with the walls' scattering added to the modes' widths. The values by axis within one grain include tunnelling.", "Tunnelling isn't calculated again for the mean values without four-phonon scattering and with one isotope of each element, but is held at 0.27 W/(m K).", "By the fitted force constants, the lowest optical mode at Γ is 113 cm⁻¹, moving the atoms mostly perpendicular to c, with 99% of its kinetic energy on Sr; and the lowest mode of the waves that double the cell, at Z, is 50 cm⁻¹, moving the atoms mostly perpendicular to c, with 75% of its kinetic energy on Sr and 15% on Co. A mode can be low because its atoms are heavy, so these shares needn't show which atom is held most loosely.", "At 600 K its phonons are strongly damped. Heat then also shifts their frequencies, which is left out, and can change the value by a third or more.", "A separate calculation of its harmonic spectrum, by frozen waves, found no imaginary mode at its own wavevectors.", "The remaining notes are on the crystal's structure and ground state.", "Without a U, the gap in r²SCAN of a compound with moments on an open d shell can be several times too narrow."]}, "run_times": {"this_property": ["Drawing of randomly displaced supercells: 1 s on 4 vCPUs (AMD EPYC).", "r²SCAN single point, 80 runs (spin-polarised): from 44 s (48 atoms, 18 k-points) to 3.5 min (60 atoms, 48 k-points) on 16 vCPUs (AMD EPYC), summing to 2.1 h.", "PBEsol+U single point, 6 runs (12 atoms, spin-polarised): from 7 s (36 k-points, light settings) to 19 s (256 k-points) on 4 vCPUs (AMD EPYC), summing to 66 s.", "PBEsol+U search for the lowest filling of the orbitals, 2 runs (12 atoms, 18 k-points, spin-polarised, light settings): 4 to 14 s each on 4 vCPUs (AMD EPYC).", "PBEsol+U relaxation (12 atoms, 96 k-points, spin-polarised, 5 steps): 18 s on 4 vCPUs (AMD EPYC).", "PBEsol+U single point with band energies (12 atoms, 245 k-points, bands at 79 k-points, spin-polarised): 15 s on 16 vCPUs (AMD EPYC).", "PBEsol+U single point with band energies (12 atoms, 245 k-points, bands at 3 k-points, spin-polarised): 14 s on 4 vCPUs (AMD EPYC).", "PBEsol+U DFPT permittivity and Born charges with their ground state (12 atoms, 245 k-points, 384-point k-mesh for the density and further k-points of its own for the field's response, spin-polarised): 59 s on 16 vCPUs (AMD EPYC).", "phono3py and FourPhonon, phonon Boltzmann transport with three-phonon scattering and randomly sampled four-phonon processes, after a fit of force constants to given forces (12 atoms, 847 three-phonon q-points): 4.1 min on 16 vCPUs (AMD EPYC).", "Together these used 36 vCPU-hours."]}}